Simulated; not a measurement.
{"formula": "Hf4Bi2AsP", "space_group": "P-3m1", "property": "plasma frequency and Fermi velocity", "method": {"name": "r²SCAN", "program": "The DFT code and BoltzTraP2 26.3.1", "known_error": "In our tests on 28 metals, its plasma frequencies missed the measured ones by 13% in the median and were mostly too high, most of all in the magnets Fe and FeSn, at 1.7 and 2.6 times the measured."}, "notes": ["BoltzTraP2 interpolated the bands from 7634 irreducible k-points. The sums over the Fermi surface are at 300 K, without spin–orbit coupling. The plasma frequency is Drude's, unscreened. All electrons are taken to have one mean free path λ, which isn't calculated. Correlations that make electrons heavier are left out."], "values": {"plasma_frequency_eV": 2.35, "rms_fermi_velocity_1e5_m_per_s": 4.08, "resistivity_times_mean_free_path_1e-16_ohm_m2": 42.1, "lowest_plasma_frequency_eV": 2.04, "highest_plasma_frequency_eV": 2.49, "resistivity_times_mean_free_path_along_best_axis_1e-16_ohm_m2": 36.9, "resistivity_times_mean_free_path_along_worst_axis_1e-16_ohm_m2": 58.2}, "structure": {"cell": {"a": 3.885, "c": 13.354}, "sites": [["Hf", "2d", "1/3", "2/3", 0.1055], ["Hf", "2d", "1/3", "2/3", 0.4042], ["Bi", "2d", "1/3", "2/3", 0.7465], ["As", "1a", 0, 0, 0], ["P", "1b", 0, 0, 0.5]], "relaxed_in": "r²SCAN", "starting_structure": "a calculated one from the Open Quantum Materials Database"}, "ground_state": {"method": "r²SCAN", "program": "dft", "energy_above_hull_meV_per_atom": 2, "magnetic_order": "none"}, "notes_on_the_results": {"notes": ["The plasma frequency is 2.49 eV in the ab plane and 2.04 along c, with a root mean square of 2.35. On their own k-mesh, these sums have 0.28 states per eV and atom at the Fermi level.", "The resistivity times λ is 36.9 × 10⁻¹⁶ Ω m² in the ab plane and 58.2 along c, with a harmonic mean of 42.1."]}, "run_times": {"this_property": ["r²SCAN single point with band energies (8 atoms, 300 k-points, bands at 69 k-points): 17 s on 4 vCPUs (AMD EPYC).", "r²SCAN single point with band energies, 14 runs (8 atoms, 300 k-points): from 10 s (bands at 147 k-points) to 50 s (bands at 1,909 k-points) on 16 vCPUs (AMD EPYC), summing to 6.1 min.", "BoltzTraP2, band interpolation and Boltzmann transport, 5 runs (8 atoms): from 3 s (7 bands, 147 irreducible k-points) to 47 s (7 bands, 2,459 irreducible k-points) on 4 vCPUs (AMD EPYC), summing to 65 s.", "BoltzTraP2, band interpolation and Boltzmann transport (8 atoms, 9 bands, 7,634 irreducible k-points): 4.4 min on 32 vCPUs (AMD EPYC).", "Together these used 4.1 vCPU-hours."]}}